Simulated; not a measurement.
{"formula": "La6Ir2In", "space_group": "C2/m", "property": "optical response and colour of a metal", "method": {"name": "r²SCAN", "program": "dft", "known_error": "In our tests on 21 metals, its reflectance near 633 nm missed the measured one by 4 percentage points in the median, but by 19 to 28 in copper, TiN and AuAl₂, and in an earlier test by 38 in VN."}, "notes": ["The spectrum is that of independent particles, without local fields or spin–orbit coupling. The free electrons' damping isn't calculated, but taken as 0.1 eV. The transitions between bands are smeared by 0.1 eV, and their lifetimes, which would smooth peaks and dips, are left out.", "A reflectance is a flat surface's at normal incidence, and the colour is that of its mirror reflection in daylight. They and ε are means over polarisations. The film is free-standing and has that mean ε, and the sunlight is AM1.5G. The sphere is far smaller than the wavelength, and a value for a range is a mean over photon energy.", "r²SCAN misplaces the f levels of La, so the transitions from or to them are unreliable.", "The lowest plasmon is taken as the first energy at which ε₁ rises through zero with an ε₂ under 2, or under 5 if that zero is sharp. The strongest peak of energy loss can lie far higher. Over 8 eV ε₁ often grazes zero, so the plasmon can be many eV wide, and another zero could have counted. Its energy hasn't been tested against measurement."], "values": {"unscreened_plasma_energy_of_free_electrons_eV": 2.59, "least_unscreened_plasma_energy_over_polarisations_eV": 2.28, "polarisation_of_plasmon_and_onset": "in the direction in which the crystal conducts best", "lowest_plasmon_eV": 10.98, "interband_onset_eV": null, "reflectance_percent": {"450 nm": 51, "550 nm": 54, "633 nm": 57, "650 nm": 58}, "permittivity_at_633_nm": {"ε1": -3.5, "ε2": 19}, "interband_ε2": {"0.5 eV": 68, "0.75 eV": 57, "1 eV": 48, "1.25 eV": 33, "1.5 eV": 25, "2 eV": 18, "3 eV": 13, "5 eV": 8.1}, "plasmonic_quality_−ε1/ε2_at_633_nm": 0.18, "colour_CIELAB": {"L*": 79, "a*": 1, "b*": 3, "C*": 3}, "sunlight_absorbed_by_an_opaque_piece_percent": 40, "daylight_through_a_10_nm_film_percent": 25, "width_of_hyperbolic_range_eV": 0.0, "absorption_of_a_small_sphere_in_water_um2_per_um3": {"400 to 700 nm": 17, "700 to 1350 nm": 4.8}, "mean_interband_ε2_from_800_to_2500_nm": 44}, "structure": {"cell": {"a": 11.337, "b": 5.033, "c": 9.502, "beta": 96.17}, "sites": [["La", "4i", 0.0913, 0, 0.3602], ["La", "4i", 0.2998, 0, 0.8952], ["La", "4i", 0.39, 0, 0.3279], ["Ir", "4i", 0.2565, 0, 0.6162], ["In", "2a", 0, 0, 0]], "relaxed_in": "r²SCAN", "starting_structure": "a calculated one from the Alexandria database"}, "ground_state": {"method": "r²SCAN", "program": "dft", "energy_above_hull_meV_per_atom": 77, "magnetic_order": "none"}, "notes_on_the_results": {"notes": ["The free electrons' plasma energy is 2.59 eV (2.8 along b, 2.6 at 45° from a and 2.3 at 38° from c). The plasmon is given for light polarised in the direction in which the crystal conducts best. That polarisation's ε₁ first rises through zero at 0.61 eV, but with an ε₂ of 49 that is too damped to count as a plasmon. The lowest zero that is sharp, or has little loss, is the plasmon at 10.98 eV.", "For light polarised in the direction in which the crystal conducts best, the ε₂ of the transitions between bands is already over 1 at 0.3 eV, the lowest energy that is looked at, so no onset is given. A clear window, in which it stays under 1 just above the plasmon, is looked for only where the plasmon lies under 5 eV.", "At 633 nm, depending on the polarisation, the reflectance runs from 55 to 63%, a contrast of 8 points.", "The absorption of a small sphere of it in water has no strong, clear peak between 0.5 and 5 eV, but rises to 66 μm² per μm³ by 5 eV. The sphere's plasmon needs ε₁ near −3.5 and a small ε₂.", "From 0.47 eV to 1.25 eV, ε₁ is negative for one polarisation and positive for another, and that is the widest of several such stretches. But to count as hyperbolic it has to be larger in size than ε₂ in both, and no such range is 0.05 eV wide. Within that stretch it comes nearest at 0.90 eV, where ε is −17 + 71i at 30° from c and 9.6 + 40i at 24° from a."]}, "run_times": {"this_property": ["r²SCAN single point with independent-particle optics (9 atoms, 240 k-points, 213 bands, k·p interpolation between the k-points): 5.5 min on 4 vCPUs (Intel Xeon)."]}}